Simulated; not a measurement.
{"fragment": "Zn(C2H5)2Br", "formula": "ZnC4H10Br", "face": "Mo(110)", "about": "Part of a network of reactions for the thermal atomic layer deposition of Mo on itself. The slab was cut from the crystal at rev-vdW-DF2's lattice (a = 3.149 Å), and is 6.7 Å thick, with its lowest 50% of atoms held. In rev-vdW-DF2's tests of this slab with Cl, CO and an adatom, a finer k-mesh than the energies' moved an energy of adsorption by up to 0.03 eV (1.5%), a wider cell (where the site was the same) by 0.02 eV (0.8%), and more held layers by 0.02 eV (0.9%), where the percentages are of those energies' mean size. ", "method": "Plane-wave PAW DFT. rev-vdW-DF2 made the structures and vibrations, from starts that learned potentials proposed, and r²SCAN+rVV10, optB88-vdW and RPBE are single points on those structures. optB88-vdW is close kin to rev-vdW-DF2, so their agreement shows little, and RPBE has no dispersion, so it binds large fragments too weakly. A star marks what is adsorbed. Each fragment is alone in its cell on a clean face, where a film that grows is crowded and rough. Energies are electronic, with no zero-point energy unless they say so. The slab is Mo64, with its lowest 32 atoms held, in a cell of 1.12 nm² by 25 Å, with a dipole correction. Its k-mesh is 2×2 shifted for structures and 3×3 for energies, which are extrapolated from a Gaussian smearing of 0.2 eV. Each energy had a search for lower electronic states. rev-vdW-DF2's also tested for a magnet, and the other methods have spin only where it found one. Free molecules and solids were relaxed in rev-vdW-DF2 too, in cells and meshes of their own, and each method has one cutoff for them and the slab. Atoms count as bonded within 1.22 times the sum of their covalent radii plus 0.1 Å, and hollows of different stacking aren't told apart. Wavenumbers are with the slab held still, so by the reduced mass the stretch of a bond to one of its atoms is too low, by up to about half where that atom is much the lighter.", "search": "The learned potential PET-MAD relaxed 112 starts, which were made by docking it at random sites. Another learned potential relaxed 144 more starts. DFT relaxed 2 of the proposed structures.", "known_errors": ["Against 9 binding energies of H, O and small molecules on Ru, Rh and Ir, derived from measurements, the mean absolute error was 0.33 eV (29% of the mean size) in rev-vdW-DF2, 0.49 (43%) in r²SCAN+rVV10, 0.33 (29%) in optB88-vdW and 0.29 (25%) in RPBE. In rev-vdW-DF2, all of them were too strong. RPBE's error is mostly that of NH₃ and two alkanes, which it binds too weakly or not at all. In rev-vdW-DF2, 7 differences between them of over 0.2 eV (0.61 on average) were 25% off, and 100% had the right sign. So rev-vdW-DF2 missed our pass mark (0.2 eV and 25%, with differences under 50% off and 85% right in sign). Trends between faces are barely tested. No measured case had a halogen, a precursor or a large ligand, or was on Mo or a compound.", "In all 26 whole reactions that were checked against tabulated enthalpies (of metal halides, carbonyls and RuO₄), all four methods put the way from the gaseous precursor to the film too far uphill, by a mean 1.6 to 1.9 eV a molecule (47% to 57% of the mean size). Their spread doesn't show this error, and how it's shared among the steps is unknown.", "A random 75 early fragments were searched again, about three times as hard and from another seed. In rev-vdW-DF2 that found a state over 0.1 eV lower (3% of a mean formation energy) in 6 of them, by at most 0.8 eV. The larger ones among them had had about 50 to 65 starts on PET-MAD, where later ones have 112."], "first_starts_that_became_something_else_on_PET-MAD": {"Zn(C2H5)2* + Br*": 81, "Zn(C2H5)* + C2H5* + Br*": 27, "Zn(C2H5)Br* + C2H5*": 3, "ZnBr* + 2 C2H5*": 1}, "outcome": "No minimum was found in which it stays whole. In rev-vdW-DF2 the lowest of its starts relaxed to Zn(C2H5)* + C2H5* + Br*.", "run_times": ["a search for a fragment's poses with the learned potential PET-MAD (80 atoms): 455 s on 16 vCPUs (Intel Xeon).", "relaxations with a learned potential, and not DFT (80 atoms): 30 s on one shared H100.", "rev-vdW-DF2 relaxation of a slab, 3 runs (64 to 80 atoms): 29 to 970 s each on 16 vCPUs (AMD EPYC, Intel Xeon).", "rev-vdW-DF2 single point on a slab, with a search for lower electronic states, 2 runs (64 atoms): 20 to 281 s each on 16 vCPUs (AMD EPYC).", "r²SCAN+rVV10 single point on a slab, with a search for lower electronic states (64 atoms): 166 s on 16 vCPUs (AMD EPYC).", "optB88-vdW single point on a slab, with a search for lower electronic states (64 atoms): 41 s on 16 vCPUs (AMD EPYC).", "RPBE single point on a slab, with a search for lower electronic states (64 atoms): 45 s on 16 vCPUs (AMD EPYC)."]}